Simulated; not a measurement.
{"formula": "Ba3CaCuSi6O17", "space_group": "Ama2", "property": "magnetic ground state among collinear orders", "method": {"name": "r²SCAN", "program": "dft", "known_error": "On insulators without a U in our tests, it told rightly whether a magnet has a net moment or is an antiferromagnet in 124 of 135, missed measured ordered moments by 0.4 μB on average, and gave an order to 9 of 22 that really have none. Its competing phases and elements may have used any of our builds. Put on one zero, their energies agreed within 0.13 meV per atom in nine of ten, but about one magnetic run in fifty ended in another state."}, "notes": ["The moments are spins alone, and a site's is that within a sphere whose radius is about 0.4 of its atom's shortest bond.", "A label such as O4 counts that element's sites, in the structure's order.", "This is the lowest state found from ten collinear starts."], "caution": "Some of these results are doubtful; see the notes after them.", "values": {"magnetic_order": "ferromagnetic", "kind_of_order_is_decided_in_this_method": false, "net_moment_μB_per_formula_unit": 1.0, "magnetisation_T": 0.028, "site_moments_μB": {"Cu": 0.7, "O4": 0.07, "O5": 0.05}}, "structure": {"cell": {"a": 16.082, "b": 7.091, "c": 14.411}, "sites": [["Ba", "4b", 0.25, 0.0331, 0], ["Ba", "8c", 0.113, 0.2583, 0.2541], ["Ca", "4a", 0, 0, 0.0086], ["Cu", "4a", 0, 0, 0.5317], ["Si", "4b", 0.25, 0.0198, 0.4218], ["Si", "4b", 0.25, 0.0386, 0.6271], ["Si", "8c", 0.089, 0.2653, 0.8797], ["Si", "8c", 0.0942, 0.2838, 0.6665], ["O", "4b", 0.25, 0.1288, 0.5224], ["O", "4b", 0.25, 0.1735, 0.343], ["O", "4b", 0.25, 0.3163, 0.1352], ["O", "8c", 0.0056, 0.3054, 0.9387], ["O", "8c", 0.0096, 0.193, 0.6268], ["O", "8c", 0.0743, 0.3507, 0.7745], ["O", "8c", 0.1081, 0.0443, 0.8844], ["O", "8c", 0.1203, 0.4667, 0.6092], ["O", "8c", 0.1671, 0.1226, 0.678], ["O", "8c", 0.1692, 0.3806, 0.923]], "relaxed_in": "r²SCAN", "starting_structure": "a calculated one from the Materials Project"}, "ground_state": {"method": "r²SCAN", "program": "dft", "energy_above_hull_meV_per_atom": 9}, "notes_on_the_results": {"notes": ["The magnetic order is undecided, since the lowest states are too close to rank with confidence. One of them has opposed spins and no net moment, and the values are for another. The spins lie 7.1 Å or more apart and hardly couple, so they would be paramagnetic at all but the lowest temperatures.", "Without a U, the gap in r²SCAN of a compound with moments on an open d shell can be several times too narrow."]}}